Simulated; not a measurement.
{"formula": "TiIrPd", "space_group": "Cmcm", "property": "electric field gradients and quadrupole couplings", "method": {"name": "r²SCAN", "program": "our DFT code", "known_error": "These runs use's own PAW data, which differ from the ground state's."}, "notes": ["The gradients are for atoms at rest. Vzz is the tensor's principal value of largest size. A coupling is the size of eQVzz/h, for the isotope's tabulated quadrupole moment Q (Stone, IAEA, INDC(NDS)-0833, 2021).", "Spin–orbit coupling is left out, which can move the gradients at and beside Ir. In our tests it moved some heavy elements' by next to nothing, and Bi's in Bi₂Se₃ by over half."], "caution": "Some of these results are doubtful; see the notes after them.", "structure": {"cell": {"a": 3.642, "b": 12.297, "c": 3.94}, "sites": [["Ti", "4c", 0, 0.0898, 0.25], ["Ir", "4c", 0, 0.4196, 0.25], ["Pd", "4c", 0, 0.7452, 0.25]], "relaxed_in": "r²SCAN", "starting_structure": "a calculated one from the Alexandria database"}, "values": {"sites": {"Ti": {"Vzz_1e21_V_per_m2": 1.37, "asymmetry": 0.64, "isotope": "49Ti", "quadrupole_coupling_size_MHz": 8.16, "highest_NQR_line_MHz": 1.67}, "Ir": {"Vzz_1e21_V_per_m2": -16.5, "asymmetry": 0.58, "Vzz_axis": "along b", "isotope": "191Ir", "quadrupole_coupling_size_MHz": 325, "highest_NQR_line_MHz": 171}, "Pd": {"Vzz_1e21_V_per_m2": 2.67, "asymmetry": 0.6, "isotope": "105Pd", "quadrupole_coupling_size_MHz": 42.5, "highest_NQR_line_MHz": 12.0}}}, "ground_state": {"method": "r²SCAN", "program": "our DFT code", "energy_above_hull_meV_per_atom": 104, "magnetic_order": "none"}, "notes_on_the_results": {"notes": ["By Löwdin's projections in our DFT code, Ir's d orbitals hold 8.03 electrons, and dxy + dx²−y² − (dxz + dyz)/2 − dz² is +0.04, with z along the axis of Vzz. These counts move charge from anions to cations, so they compare only between sites with like neighbours, and to about 0.03 electron. A positive imbalance makes Vzz more positive, but uneven p orbitals, which aren't counted, often outweigh it.", "The gradient at Pd is what is left of large parts that cancel. In our repeats of gradients over 0.3 × 10²¹ V/m² that passed our other checks, our DFT code's and VASP's sizes differed by over a quarter at 3 of 36 sites of Pd.", "The gradient at Ir is less sure than the known error says.", "At Ti and Pd, a coarser mesh of k-points may change the gradient by up to a quarter, or by 0.04 × 10²¹ V/m² where it is small."]}, "run_times": {"this_property": ["Our DFT code, r²SCAN single point with electric field gradients (6 atoms, 4,500 k-points): 2.7 min on 4 vCPUs (Intel Xeon).", "Our DFT code, r²SCAN single point with electric field gradients on a coarser k-mesh as a check (6 atoms, 2,160 k-points): 56 s on 4 vCPUs (Intel Xeon).", "Our DFT code, r²SCAN single point (6 atoms, 972 k-points): 43 s on 4 vCPUs (Intel Xeon).", "Together these used 18 vCPU-minutes."]}}